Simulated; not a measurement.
{"formula": "Na2Cr3NbSe8", "space_group": "P2/m", "property": "orbital make-up of the electronic states", "method": {"name": "r²SCAN, with Löwdin's projections of the states", "program": "our DFT code", "known_error": "In our tests on 61 crystals, our DFT code and VASP agreed within 0.05 eV on a centre and 1 point on a share nine times in ten, but another choice of orbitals often changes a share by 10 to 60% of itself, and typically moves a centre by 0.1 eV, or by 0.3 for an early metal's d and 0.7 for a metal's p."}, "notes": ["Our DFT code projects the states on free atoms' orbitals, made orthogonal by Löwdin's method, and our own script averages over energy, so counts and shares are approximate.", "A shell's centre is the mean energy of the middle 80% of its filled states, over all its element's atoms, and its marks are the means around their 10% and 90% points. Its count includes its share of the bonds, so a formally empty shell has one too.", "Energies are from the valence-band top, and states are counted down to −17 eV. A shell may have gaps between its marks, so its centre is a mean and needn't be a level. Weight in a distant band can pull a mark far out, and the centre too.", "The shares of the highest filled and the lowest empty state are means over any states that are degenerate with them. Those within 0.3 eV can differ, since a flatter band nearby can outweigh that state.", "The rest of the states lies in shells that aren't named, such as most elements' outer s, or in no orbital, as between the atoms. Most metals' empty p shells aren't projected on, so their neighbours' counts and shares take in part of that weight.", "These states are calculated without spin–orbit coupling, which would split Se 4p.", "The remaining notes are on the crystal's structure and ground state.", "r²SCAN can choose the wrong magnetic order, or give one to a crystal that really has none."], "caution": "The crystal's structure or ground state is in some doubt; see the notes after the results.", "structure": {"cell": {"a": 6.301, "b": 7.29, "c": 7.136, "beta": 91.07}, "sites": [["Na", "2i", 0, 0.2397, 0], ["Cr", "1g", 0.5, 0, 0.5], ["Cr", "2k", 0, 0.2527, 0.5], ["Nb", "1h", 0.5, 0.5, 0.5], ["Se", "2m", 0.1617, 0, 0.3057], ["Se", "2n", 0.1607, 0.5, 0.2891], ["Se", "4o", 0.3365, 0.2466, 0.7059]], "relaxed_in": "r²SCAN", "starting_structure": "a calculated one, made by putting other elements into a structure from the Materials Project or the Crystallography Open Database and relaxing it with the learned potential PET-OMat"}, "values": {"filled_shells": {"Cr 3d": {"electrons_per_atom": 4.7, "centre_eV": -2.27, "lower_mark_eV": -4.7, "upper_mark_eV": -1.0}, "Nb 4d": {"electrons_per_atom": 3.8, "centre_eV": null, "lower_mark_eV": null, "upper_mark_eV": -1.6}, "Se 4p": {"electrons_per_atom": 4.6, "centre_eV": -2.88, "lower_mark_eV": -4.6, "upper_mark_eV": -1.1}}, "shares_within_0.3_eV_of_the_valence_band_top_percent": {"Se 4p": 84, "Cr 3d": 8, "Nb 4d": 6, "the rest": 2}, "shares_within_0.3_eV_of_the_conduction_band_bottom_percent": {"Nb 4d": 64, "Se 4p": 18, "Cr 3d": 12, "the rest": 6}, "shares_of_the_highest_filled_state_percent": {"Se 4p": 98, "the rest": 1}, "shares_of_the_lowest_empty_state_percent": {"Nb 4d": 68, "Cr 3d": 16, "Se 4p": 10, "the rest": 5}}, "ground_state": {"method": "r²SCAN", "program": "our DFT code", "energy_above_hull_meV_per_atom": 11, "magnetic_order": "antiferromagnetic"}, "notes_on_the_results": {"notes": ["Part of Nb 4d lies far down, among the s bands, which pull its lower mark down to −8.9 eV, and can pull its centre too, which comes out at −3.65 eV, so neither is given as a value.", "The remaining notes are on the crystal's structure and ground state.", "Without a U, the gap in r²SCAN of a compound with moments on an open d shell can be several times too narrow."]}, "run_times": {"this_property": ["Our DFT code, r²SCAN single point with density of states (28 atoms, 45 k-points, 324-point k-mesh for the density of states, spin-polarised): 3.2 min on 16 vCPUs (AMD EPYC)."]}}